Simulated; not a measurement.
{"formula": "Mg2CrSbO6", "space_group": "P2_1/m", "property": "magnetic ordering temperature, exchange couplings and magnons", "method": {"name": "r²SCAN+U (U = 1 eV on Cr) fit to collinear orders' energies, with a classical Monte Carlo", "program": "The DFT code and UppASD 6.0.2", "known_error": "On oxides and fluorides with a U it was mostly too low, and came within a quarter of the measured ordering temperature for 7 of 9 in our first test but only 1 of 11 in a second, where it gave 0.1 to 2 times the measured one, and it was far too high for a ferromagnetic iodide."}, "notes": ["These values belong to the calculated collinear order, which may well not be the real one, and another order would have others.", "The couplings are from the energies of collinear orders, with the relaxed crystal held. 17 runs were made, in cells of up to 40 atoms. The k-meshes have 24 to 48 points.", "The Curie–Weiss temperature is much rougher than an ordering temperature, and can have the wrong sign where couplings compete.", "A coupling's neighbours are the number of such pairs that an atom of its first site has, on average.", "With the same couplings, quantum spins S would have mean-field and Curie–Weiss temperatures (S + 1)/S times as large as these classical ones.", "With a U the couplings and magnons may still be too strong. Classical spins order too low, which can hide that in the temperature.", "The values leave out spin–orbit coupling.", "The remaining notes are on the crystal's structure and ground state.", "In our tests on oxides, the gap in r²SCAN with a U missed measured ones by 0.5 eV on average, and was about as often too wide as too narrow.", "r²SCAN+U can choose the wrong magnetic order, or give one to a crystal that really has none."], "caution": "The crystal's structure or ground state is in some doubt; see the notes after the results.", "values": {"curie_temperature_K": 11, "mean_field_temperature_K": 23, "curie_weiss_temperature_K": 23, "model_keeps_the_order": true, "magnon_bandwidth_meV": 7.4, "spin_wave_stiffness_meV_Å2": 5.6, "exchange_stiffness_pJ_per_m": 0.07, "mean_spins_with_what_they_induce_μB": {"Cr": 3.0}, "chief_couplings": [{"pair": "Cr–Cr", "distance_Å": 3.76, "neighbours": 2, "J_meV": 2.25}, {"pair": "Cr–Cr", "distance_Å": 5.1, "neighbours": 2, "J_meV": 0.05}, {"pair": "Cr–Cr", "distance_Å": 5.3, "neighbours": 2, "J_meV": 0.48}, {"pair": "Cr–Cr", "distance_Å": 6.34, "neighbours": 4, "J_meV": 0.02}, {"pair": "Cr–Cr", "distance_Å": 6.5, "neighbours": 4, "J_meV": -0.02}, {"pair": "Cr–Cr", "distance_Å": 7.33, "neighbours": 2, "J_meV": -0.04}, {"pair": "Cr–Cr", "distance_Å": 7.53, "neighbours": 2, "J_meV": 0.17}]}, "structure": {"cell": {"a": 5.098, "b": 7.53, "c": 5.301, "beta": 90.35}, "sites": [["Mg", "2e", 0.0186, 0.25, 0.5722], ["Mg", "2e", 0.5006, 0.25, 0.0398], ["Cr", "2a", 0, 0, 0], ["Sb", "2d", 0.5, 0, 0.5], ["O", "2e", 0.6373, 0.25, 0.4308], ["O", "2e", 0.8746, 0.25, 0.9313], ["O", "4f", 0.1829, 0.0696, 0.3184], ["O", "4f", 0.3226, 0.0695, 0.8105]], "relaxed_in": "r²SCAN+U (U = 1 eV on Cr)", "starting_structure": "a calculated one from the Alexandria database"}, "ground_state": {"method": "r²SCAN+U", "program": "dft", "energy_above_hull_meV_per_atom": 92, "magnetic_order": "ferromagnetic", "kind_of_order_is_decided_in_this_method": false}, "notes_on_the_results": {"notes": ["They are fitted to E = −Σ J e·e over pairs of unit vectors, so a positive J favours parallel spins. There are 7 couplings, out to 7.5 Å, which take in those of longer bonds. The fit has no separate term for one bond within that reach, at 7.38 Å, so its coupling is either missing or taken in by others. The fit misses the energies by 0.05 meV per spin, where those energies span 5.5 meV per spin.", "All of one atom's couplings add up to: Cr +5.84 meV.", "In the model this order is stable against every small turn, so no spiral, canting or other order lies lower.", "The magnons are from linear spin-wave theory without anisotropy. Their stiffness is the geometric mean of three principal values that run from 0.83 to 28 meV Å².", "The remaining notes are on the crystal's structure and ground state.", "The magnetic order is undecided, since the lowest states are too close to rank with confidence."]}, "run_times": {"this_property": ["r²SCAN+U single point, 16 runs (spin-polarised): from 9 s (20 atoms, 48 k-points) to 23 s (40 atoms, 30 k-points) on 16 vCPUs (AMD EPYC), summing to 3.9 min.", "r²SCAN+U single point (20 atoms, 48 k-points, spin-polarised): 20 s on 4 vCPUs (AMD EPYC).", "UppASD, classical Heisenberg Monte Carlo temperature scan with the model's ground state and spin waves (2 spins and 18 couplings per cell, supercells of some thousands of spins): 37 s on 16 vCPUs (AMD EPYC).", "Together these used 74 vCPU-minutes."]}}